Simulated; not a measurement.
{"formula": "MgAl2O4", "space_group": "Fd-3m", "property": "the thermal expansion, the Grüneisen parameter, and the volume and bulk modulus when warm", "method": {"name": "quasi-harmonic phonons, starting from the crystal as relaxed in r²SCAN", "program": "The DFT code; the learned potential PET-OMAD; the learned potential PET-MAD; the learned potential PET-OMat", "settings": {"functional": "r2SCAN", "axes": false}, "run_in": "r²SCAN", "by_quantity": ["bulk modulus: r²SCAN, Reuss's bound at 300 K", "Grüneisen parameter, linear thermal expansion: r²SCAN, quasi-harmonic to first order, at 300 K", "heat capacity: r²SCAN, quasi-harmonic to first order, at constant pressure, with the electrons' part, if any, at 300 K", "mean linear thermal expansion: r²SCAN, quasi-harmonic to first order"], "in_general": "Phonons at a few wavevectors are calculated with the crystal pulled and pushed, after relaxing it in the chosen functional. Grüneisen's relation gives the expansion, at the volume of 0 K. Further anharmonicity and magnetic disorder are left out. For 50 simple crystals at 300 K, PBEsol and r²SCAN were typically 5–10% off measurement, and one time in ten a quarter off (Adachi, 2009; Corruccini and Gniewek, 1961; others). The DFT code gives the forces and stresses. Our own scripts take the compliance and the phonons by finite differences, and sum over the modes. Learned potentials, on structures that they relaxed, usually guide the choice of wavevectors and swelling.", "caveats": ["Learned potentials only chose its wavevectors and screened its stability.", "This first-order formula was chosen here over the full quasi-harmonic one because it matched measured expansions better, and this crystal may have been among those compared."]}, "caution": "Some of these results are doubtful; see the notes after them.", "values": {"mean_linear_thermal_expansion_at_300_K_by_r²SCAN_in_10⁻⁶/K": 5.7, "mean_linear_thermal_expansion_from_300_to_1000_K_by_r²SCAN_in_10⁻⁶/K": 7.8, "mean_Grüneisen_parameter_at_300_K_by_r²SCAN": 1.15, "thermal_pressure_coefficient_at_300_K_by_r²SCAN_in_MPa/K": 3.32, "Reuss_bulk_modulus_at_300_K_by_r²SCAN_in_GPa": "193.2 (and 200.8 at 0 K without vibrations)", "heat_capacity_at_constant_pressure_at_300_K_by_r²SCAN_in_J/(K·mol_of_atoms)": 16.6, "volume_at_300_K_with_vibrations_by_r²SCAN_in_Å³_per_atom": "9.54 (and 9.43 without them)", "mean_linear_thermal_expansion_at_300_K_in_the_full_quasi-harmonic_approximation_by_r²SCAN_in_10⁻⁶/K": 5.8, "share_of_the_positive_part_of_the_expansion_at_300_K_that_modes_with_a_negative_Grüneisen_parameter_cancel_by_r²SCAN_in_%": 2}, "structure": {"origin_choice": 2, "cell": {"a": 8.084}, "sites": [["Mg", "8a", 0.125, 0.125, 0.125], ["Al", "16d", 0.5, 0.5, 0.5], ["O", "32e", 0.2636, 0.2636, 0.2636]], "relaxed_in": "r²SCAN", "starting_structure": "a measured one from the Crystallography Open Database"}, "notes_on_the_results": {"notes": ["Thermal expansion, quasi-harmonic to first order, in the DFT code with r²SCAN. The phonons are frozen waves at one special wavevector, in a supercell of 28 atoms, with the crystal pulled and pushed by up to 0.8%. The wavevectors were chosen by the learned potentials PET-OMAD and PET-MAD, which give 6.1 and 6.4 × 10⁻⁶/K for the mean coefficient, on structures that the potentials relaxed and DFT didn't. In our tests such a set typically missed a denser one's mean coefficient by 1%, and one time in ten by 4%.", "At 300 K the mean linear coefficient is 5.7 × 10⁻⁶/K. The mean coefficient is 0.7 at 100 K, 3.6 at 200 K, 6.9 at 400 K, 7.5 at 500 K, 8.2 at 700 K, 8.6 at 1000 K and 8.7 at 1300 K, and averages 7.8 from 300 to 1000 K. The modes and the stiffness are kept as at 0 K, so a real crystal's coefficient usually rises further when hot.", "At 300 K the coefficient is the mean Grüneisen parameter, 1.15, times the heat capacity, 2.88 J/(K cm³), over three times the bulk modulus, 194.5 GPa by Reuss's bound, all at the volume that zero-point motion gives at 0 K. The first two multiply to the thermal pressure coefficient, by which the pressure rises at fixed volume: 3.32 MPa/K. The full quasi-harmonic approximation, which lets the crystal soften as it swells and here, as a simplification, takes each frequency as a straight line in the strain, gives 5.8 × 10⁻⁶/K, and in insulators tends to overshoot.", "The lowest third of the modes, at 297 cm⁻¹ on average and with 36% of their kinetic energy on Al, have a Grüneisen parameter of 0.77, and add 1.6 × 10⁻⁶/K to the mean coefficient. For the middle third (456 cm⁻¹, 56% on O) those are 1.54 and 2.6, and for the highest (660 cm⁻¹, 80% on O) 1.28 and 1.5. In our test, a finer set of wavevectors typically moved such a parameter by under 0.1, but by up to 0.4, and a frequency by up to 6%. Modes with a negative Grüneisen parameter cancel 2% of what the rest adds.", "Zero-point motion changes the static crystal's volume by +0.95%, and warming to 300 K by a further +0.21%, which makes 9.54 Å³ per atom. That takes the bulk modulus from the static crystal's 200.8 GPa to 193.2. The heat capacity at 300 K is 16.5 J/(K·mol of atoms) at constant volume, and 16.6 at constant pressure.", "The calculated modes' frequencies follow, in cm⁻¹ at the volume of 0 K, with each one's Grüneisen parameter under an even pressure in brackets. At X: 2 × 193 (−0.35), 2 × 225 (0.20), 2 × 298 (1.06), 2 × 314 (1.36), 2 × 324 (1.15), 2 × 341 (1.42), 2 × 386 (0.77), 2 × 389 (1.53), 2 × 421 (1.91), 2 × 430 (1.09), 2 × 438 (1.81), 2 × 487 (1.98), 2 × 491 (1.45), 2 × 533 (0.94), 2 × 539 (1.19), 2 × 636 (1.70), 2 × 637 (1.67), 2 × 658 (1.34), 2 × 659 (0.82), 2 × 706 (1.04), 2 × 788 (1.13).", "In DFT the crystal is stable at the wavevectors that were calculated, near the volume that zero-point motion gives it, and hasn't been tested elsewhere. It is stable throughout the zone in the learned potentials PET-OMAD, PET-MAD and PET-OMat, on structures that the potentials relaxed and DFT didn't. Left out are defects, melting and other changes of phase, and any anharmonicity beyond the modes' shift with strain."], "on_the_method": {"caveats": ["The wavevectors were chosen by the learned potentials PET-OMAD and PET-MAD, which give 6.1 and 6.4 × 10⁻⁶/K for the mean coefficient, on structures that the potentials relaxed and DFT didn't. In our tests such a set typically missed a denser one's mean coefficient by 1%, and one time in ten by 4%.", "For the middle third (456 cm⁻¹, 56% on O) those are 1.54 and 2.6, and for the highest (660 cm⁻¹, 80% on O) 1.28 and 1.5. In our test, a finer set of wavevectors typically moved such a parameter by under 0.1, but by up to 0.4, and a frequency by up to 6%."]}}, "run_times": {"this_calculation": ["The learned potential PET-OMAD, relaxation, and quasi-harmonic phonons in supercells (14-atom unit cell): 62 s on 4 vCPUs (AMD EPYC).", "The learned potential PET-MAD, relaxation, and quasi-harmonic phonons in supercells (14-atom unit cell): 66 s on 4 vCPUs (AMD EPYC).", "The learned potential PET-OMat, relaxation, and quasi-harmonic phonons in supercells (14-atom unit cell): 62 s on 4 vCPUs (AMD EPYC).", "r²SCAN single point, 16 runs: from 3 s (14 atoms, 6×6×6 k-mesh) to 29 s (28 atoms, 36 k-points) on 4 vCPUs (Intel Xeon), summing to 3.6 min.", "Together these used 27 vCPU-minutes."]}}